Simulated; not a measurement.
{"formula": "SrFe2As2", "space_group": "I4/mmm", "property": "relaxed structure and ground state", "method": {"name": "r²SCAN+rVV10", "program": "dft", "in_general": "The crystal is relaxed with density functional theory in a plane-wave PAW code, using r²SCAN+rVV10, with spin. That is r²SCAN, a meta-GGA functional, with the nonlocal rVV10 term for dispersion forces. DFT starts from a learned potential's guess (PET-MAD or PET-OMat) where that lies near the starting structure, and from the starting structure too where the guess goes far. A few collinear magnetic orders are tried wherever a moment survives, and the relaxation keeps the starting symmetry unless such an order lowers it. All this is at 0 K, for perfectly ordered crystals, without zero-point energy, spin–orbit coupling or a Hubbard U.", "caveats": ["In our tests, without rVV10, r²SCAN made most magnetic metals' net moments too large, a few by over half. A weak moment can be several times too large, and even a large one may not be real.", "r²SCAN puts the magnetic metals Cr, Fe and Co too low in energy beside many of their compounds, so one that has been made can seem unstable, most of all where that element is among its competing phases. In our tests, the formation energies of CoSb, Co₂P, Zr₂Co, HfCo₂, FeGe, FeSi and Cr₃Si lay about 0.1 to 0.2 eV per atom above measured ones, but those of Pt's alloys with Cr or Fe (CrPt₃, FePt, FePt₃ and Fe₃Pt) lay about as far below."]}, "notes": ["r²SCAN puts the magnetic metals Cr, Fe and Co too low in energy beside many of their compounds, so one that has been made can seem unstable, most of all where that element is among its competing phases. In our tests, the formation energies of CoSb, Co₂P, Zr₂Co, HfCo₂, FeGe, FeSi and Cr₃Si lay about 0.1 to 0.2 eV per atom above measured ones, but those of Pt's alloys with Cr or Fe (CrPt₃, FePt, FePt₃ and Fe₃Pt) lay about as far below.", "In our tests, without rVV10, r²SCAN made most magnetic metals' net moments too large, a few by over half. A weak moment can be several times too large, and even a large one may not be real."], "values": {"volume_Å3_per_atom": 19.64, "density_g_per_cm3": 5.9, "formation_energy_eV_per_atom": -0.645, "cohesive_energy_eV_per_atom": 4.23, "band_gap_eV": 0.0, "magnetic_order": "antiferromagnetic", "net_spin_moment_μB_per_formula_unit": 0.0, "largest_atomic_spin_moment_μB": 2.83}, "structure": {"cell": {"a": 3.954, "c": 12.564}, "sites": [["Sr", "2a", 0, 0, 0], ["Fe", "4d", 0, 0.5, 0.25], ["As", "4e", 0, 0, 0.3618]], "relaxed_in": "r²SCAN+rVV10", "starting_structure": "a measured one from the Crystallography Open Database", "before_relaxation": {"space_group": "I4/mmm", "cell": {"a": 3.924, "c": 12.364}, "sites": [["Sr", "2a", 0, 0, 0], ["Fe", "4d", 0, 0.5, 0.25], ["As", "4e", 0, 0, 0.36]]}}, "measured": ["Measured at 297 K: a = 3.924 Å and c = 12.364 Å (Journal of Physics: Condensed Matter 20, 452201_1, 2008; COD 9016374). The relaxed volume is 3.2% larger. In the measured cell, the relaxed fractional coordinates put every atom within 0.03 Å of its measured place."], "notes_on_the_results": {"notes": ["Relaxed SrFe₂As₂: space group I4/mmm, 5 atoms in the primitive cell, 19.64 Å³ per atom, 5.90 g/cm³", "Neighbours: Sr has 8 As at 3.29 Å [SrAs₈ cube]. Fe has 4 As at 2.43 Å and 4 Fe at 2.80 Å [FeAs₄ tetrahedron]. As has 4 Fe at 2.43 Å and 4 Sr at 3.29 Å. The shortest Sr–Fe distance is 3.71 Å and Sr–Sr 3.95 Å.", "Formation energy: −0.645 eV per atom, from fcc Sr (space group Fm-3m, ferromagnetic in r²SCAN+rVV10, unlike the real metal; the moments lower it by about 8 meV per atom), ferromagnetic bcc Fe (space group Im-3m) and grey As (space group R-3m).", "Magnetism: antiferromagnetic, with no net moment. Spins are opposed in half of the Fe–Fe pairs at 2.80 Å and in all at 3.95 Å. The moments within atomic spheres, whose radii are about 0.4 of each atom's shortest bond and so grow with it, are Fe ±2.83 μB.", "This is the lowest state found from 11 collinear starts. On the structure relaxed from parallel spins, rougher runs with fewer k-points give the states these energies in meV per Fe, by the share of Fe–Fe pairs that are opposed: this order (half at 2.74 Å, all at 3.87 Å and all at 6.40 Å), −164; half at 2.74 Å, all at 3.87 Å and half at 6.40 Å, −158; half at 2.74 Å, all at 3.87 Å and none at 6.40 Å, −152; half at 2.74 Å, half at 3.87 Å and half at 6.40 Å, −77; parallel, 0; all at 2.74 Å, none at 3.87 Å and none at 6.40 Å, +69. With each relaxed and with the full k-points, this state lies 215 meV per Fe below parallel spins. The list leaves out further states, from −70 up.", "This order strains the crystal by up to 2.0%, which is averaged out in the structure above.", "Band gap (r²SCAN+rVV10): none, as the valence and conduction bands overlap, by at least 0.41 eV. The density of states at the Fermi level, averaged over about 0.1 eV, is 0.09 per eV per atom."]}, "run_times": {"this_calculation": ["r²SCAN+rVV10 single point, 10 runs: from 4 s (5 atoms, 100 k-points, spin-polarised) to 10 s (5 atoms, 972 k-points, spin-polarised) on 4 vCPUs (AMD EPYC), summing to 78 s.", "r²SCAN+rVV10 single point, 9 runs (spin-polarised): from 6 s (10 atoms, 200 k-points, light settings) to 21 s (20 atoms, 256 k-points) on 16 vCPUs, summing to 1.7 min.", "r²SCAN+rVV10 relaxation, 4 runs (spin-polarised): from 7 s (5 atoms, 400 k-points, 2 steps) to 24 s (5 atoms, 400 k-points, 9 steps) on 16 vCPUs (AMD EPYC), summing to 61 s.", "r²SCAN+rVV10 relaxation, 2 runs (5 atoms, 400 k-points): 5 s (2 steps) and 10 s (7 steps) on 4 vCPUs (AMD EPYC).", "r²SCAN+rVV10 single point with band energies, 3 runs (10 atoms, 512 k-points, spin-polarised): from 13 s (bands at 12 k-points) to 58 s (bands at 623 k-points) on 16 vCPUs, summing to 93 s.", "Together these used 75 vCPU-minutes."]}}